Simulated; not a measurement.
{"formula": "Ba2Co2ClF7", "space_group": "P2_1/m", "property": "orbital make-up of the electronic states", "method": {"name": "r²SCAN+U (U = 2.3 eV on Co), with Löwdin's projections of the states", "program": "our DFT code", "known_error": "In our tests on eleven compounds of Cr to Ni, VASP's U, which acts on other orbitals than our DFT code's, gave the d states 1 to 9 points more of the valence edge, in one made the lowest empty state another band's, and moved the d states' centre up by up to 0.4 eV and the anion's p down by up to 0.6 in the five where those were compared, while another choice of orbitals often changes a share by 10 to 60% of itself."}, "notes": ["Our DFT code projects the states on free atoms' orbitals, made orthogonal by Löwdin's method, and our own script averages over energy, so counts and shares are approximate.", "A shell's centre is the mean energy of the middle 80% of its filled states, over all its element's atoms, and its marks are the means around their 10% and 90% points. Its count includes its share of the bonds, so a formally empty shell has one too.", "What a shell has below the lowest energy that is counted, as in the 2s bands of N, O and F, is left out, so its count can be short.", "Energies are from the valence-band top, and states are counted down to −12 eV, or −17 for Ba 5p. A shell may have gaps between its marks, so its centre is a mean and needn't be a level. Weight in a distant band can pull a mark far out, and the centre too.", "The U lowers the filled states of the shell that it acts on and raises the empty ones, so these figures depend on its size.", "The shares of the highest filled and the lowest empty state are means over any states that are degenerate with them. Those within 0.3 eV can differ, since a flatter band nearby can outweigh that state.", "The rest of the states lies in shells that aren't named, such as most elements' outer s, or in no orbital, as between the atoms. Most metals' empty p shells aren't projected on, so their neighbours' counts and shares take in part of that weight.", "The empty d shell of Ba is projected on for the shares, and not for the counts.", "The d shell of Ba is wide enough to take in part of the neighbours' states, so its weight in the filled states can be too high.", "These states are calculated without spin–orbit coupling, which would split Ba 5p.", "The remaining notes are on the crystal's structure and ground state.", "In our tests on five chlorides and bromides, the gap in r²SCAN with a U was up to 1.5 eV too narrow. We have tested no fluoride, whose gap may be several eV too narrow.", "r²SCAN+U can choose the wrong magnetic order, or give one to a crystal that really has none."], "caution": "The crystal's structure or ground state is in some doubt; see the notes after the results.", "structure": {"cell": {"a": 7.666, "b": 5.815, "c": 8.943, "beta": 106.96}, "sites": [["Ba", "2e", 0.1662, 0.25, 0.4109], ["Ba", "2e", 0.204, 0.25, 0.9275], ["Co", "2e", 0.6725, 0.25, 0.2664], ["Co", "2e", 0.6859, 0.25, 0.8266], ["Cl", "2e", 0.6212, 0.25, 0.5318], ["F", "2e", 0.7537, 0.25, 0.0672], ["F", "4f", 0.126, 0.5055, 0.159], ["F", "4f", 0.1396, 0.4997, 0.6545], ["F", "4f", 0.4927, 0.0023, 0.1669]], "relaxed_in": "r²SCAN+U (U = 2.3 eV on Co)", "starting_structure": "a measured one from the Crystallography Open Database"}, "values": {"filled_shells": {"Ba 5p": {"electrons_per_atom": 6.0, "centre_eV": -10.68, "lower_mark_eV": -10.8, "upper_mark_eV": -9.7}, "Co 3d": {"electrons_per_atom": 7.2, "centre_eV": -2.26, "lower_mark_eV": -5.2, "upper_mark_eV": -0.2}, "Cl 3p": {"electrons_per_atom": 5.7, "centre_eV": -2.34, "lower_mark_eV": -4.2, "upper_mark_eV": -1.2}, "F 2p": {"electrons_per_atom": 5.8, "centre_eV": -3.57, "lower_mark_eV": -5.2, "upper_mark_eV": -2.1}}, "shares_within_0.3_eV_of_the_valence_band_top_percent": {"Co 3d": 83, "F 2p": 13, "Cl 3p": 3, "the rest": 1}, "shares_within_0.3_eV_of_the_conduction_band_bottom_percent": {"Co 3d": 95, "F 2p": 3, "Ba 5d": 1, "the rest": 1}, "shares_of_the_highest_filled_state_percent": {"Co 3d": 80, "F 2p": 16, "Cl 3p": 4}, "shares_of_the_lowest_empty_state_percent": {"Co 3d": 95, "F 2p": 3, "Ba 5d": 1, "the rest": 1}}, "ground_state": {"method": "r²SCAN+U", "program": "our DFT code", "energy_above_hull_meV_per_atom": 0, "magnetic_order": "ferrimagnetic"}, "notes_on_the_results": {"notes": ["The highest energy at which Ba 5p holds most of the states is −10.44 eV, and the next band begins 4.45 eV above that.", "The remaining notes are on the crystal's structure and ground state.", "Its opposed Co moments are equal, as in an antiferromagnet, and it counts as ferrimagnetic only because no symmetry relates their sites.", "The electrons with a U may settle in several states, and this is the lowest that a search found in this cell."]}, "run_times": {"this_property": ["Our DFT code, r²SCAN+U single point with density of states, 2 runs (24 atoms, 60 k-points, 560-point k-mesh for the density of states, spin-polarised): 2.2 to 2.3 min each on 16 vCPUs (AMD EPYC).", "Of these, the runs added for the analysis of the shells (methods run: r²SCAN+U) used 36 vCPU-minutes.", "Of these, the runs added for the analysis of the band edges (methods run: r²SCAN+U) used 37 vCPU-minutes.", "A calculation may also rest on runs that weren't added for it."]}}